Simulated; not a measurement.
{"formula": "Ni2RhZn", "space_group": "I4/mmm", "property": "relaxed structure and formation energy", "method": {"name": "r²SCAN", "program": "dft", "known_error": "On magnetic metals in our tests, it missed measured formation enthalpies by 0.08 eV per atom and volumes by 2% on average. Its competing phases and elements may have used any of our builds. Put on one zero, their energies agreed within 0.13 meV per atom in nine of ten, but about one magnetic run in fifty ended in another state."}, "notes": ["A learned potential took the relaxation's first steps, and DFT finished it. No distortion of lower symmetry was looked for, except any that an order of spins or orbitals brings, so the crystal may be unstable against one.", "The hull is built from a list of measured and predicted phases of these elements, in the same method. Most of those were relaxed by a learned potential and then loosely by DFT, which in a few left the potential's cell as it was.", "In our tests the cohesive energies of 22 transition metals missed by 0.4 eV per atom on average, and a compound carries its elements' errors in proportion.", "The states at the Fermi level are averaged over about 0.1 eV.", "The formation energy is relative to ferromagnetic fcc Ni, fcc Rh and hcp Zn.", "Our list of phases has no other structure of this formula, so none was compared.", "r²SCAN can give a metal moments that are too large, or that the real one lacks, and can choose the wrong order."], "structure": {"cell": {"a": 3.629, "c": 7.282}, "sites": [["Ni", "4d", 0, 0.5, 0.25], ["Rh", "2a", 0, 0, 0], ["Zn", "2b", 0, 0, 0.5]], "relaxed_in": "r²SCAN", "before_relaxation": {"source": "a calculated one from the Alexandria database", "space_group": "I4/mmm", "cell": {"a": 3.678, "c": 7.371}, "sites": [["Ni", "4d", 0, 0.5, 0.25], ["Rh", "2a", 0, 0, 0], ["Zn", "2b", 0, 0, 0.5]]}}, "values": {"formation_energy_eV_per_atom": -0.133, "energy_above_hull_meV_per_atom": 85, "cohesive_energy_eV_per_atom": 4.19, "band_gap_eV": 0.0, "states_at_fermi_level_per_eV_per_atom": 0.6, "unenhanced_sommerfeld_coefficient_mJ_per_K2_per_mol_of_atoms": 1.42, "density_g_per_cm3": 9.89, "volume_Å3_per_atom": 11.99, "magnetic_order": "ferromagnetic", "kind_of_order_is_decided_in_this_method": true, "net_moment_μB_per_formula_unit": 1.48, "dimensions_of_bonding": 3, "is_polar": false, "nearest_neighbours_Å": {"Ni–Ni": 2.57, "Rh–Zn": 2.57}, "neighbours": {"Ni": "4 Ni at 2.57 Å, 4 Rh at 2.57 Å and 4 Zn at 2.57 Å [cuboctahedron]", "Rh": "4 Zn at 2.57 Å and 8 Ni at 2.57 Å [cuboctahedron]", "Zn": "4 Rh at 2.57 Å and 8 Ni at 2.57 Å [cuboctahedron]"}, "shortest_distances_of_other_pairs_Å": {"Rh–Rh": 3.63, "Zn–Zn": 3.63}, "lowest_mixture_of_other_formulas": [{"formula": "RhZn", "space_group": "Pm-3m", "share_of_atoms": 0.5, "formation_energy_eV_per_atom": -0.436, "structure_is_from": "the Materials Project"}, {"formula": "Ni", "share_of_atoms": 0.5}], "energy_above_that_mixture_meV_per_atom": 85}, "run_times": {"relaxation_and_ground_state": ["The learned potential PET-OMat, first guess at the structure, which DFT may not use (4 atoms): 9 s on 4 vCPUs (AMD EPYC).", "r²SCAN single point, 10 runs: from 7 s (4 atoms, 972 k-points, light settings) to 62 s (8 atoms, 968 k-points, spin-polarised) on 4 vCPUs (Intel Xeon), summing to 3.3 min.", "r²SCAN single point, 4 runs (spin-polarised, light settings): from 13 s (8 atoms, 512 k-points) to 20 s (16 atoms, 256 k-points) on 16 vCPUs (Intel Xeon), summing to 61 s.", "r²SCAN relaxation (4 atoms, 800 k-points, spin-polarised, 5 steps): 29 s on 4 vCPUs (Intel Xeon).", "r²SCAN relaxation, 2 runs (spin-polarised): 20 s (4 atoms, 4,500 k-points, 5 steps) and 25 s (8 atoms, 968 k-points, 4 steps) on 16 vCPUs (Intel Xeon).", "r²SCAN single point with band energies (4 atoms, 4,500 k-points, bands at 392 k-points, spin-polarised): 17 s on 16 vCPUs (Intel Xeon).", "Together these used 49 vCPU-minutes."]}}